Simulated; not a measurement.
{"formula": "BaSnO3", "space_group": "Pm-3m", "property": "elastic stiffness", "method": {"name": "r²SCAN, from the stresses under strains of about 1% with the atoms relaxed, at 0 K", "program": "dft", "known_error": "In our tests of r²SCAN on semiconductors and insulators without moments, the bulk modulus was typically 6% from the measured one (167 crystals), and the shear modulus 4%, mostly too high (57)."}, "notes": ["The constants are the independent ones, in Voigt's notation.", "The first three moduli are a polycrystal's, as Hill's means of Reuss's and Voigt's bounds, and they give the sound speeds and the Debye temperature. The hydrostatic bulk modulus is a single crystal's, in the limit of zero pressure. The minimum conductivity is Cahill's estimate of what vibrations alone would carry in the same solid fully disordered, at high temperature, and isn't the crystal's.", "An elastically stable crystal can still have unstable vibrations.", "The values leave out spin–orbit coupling.", "The remaining notes are on the crystal's structure and ground state.", "The gap of an oxide of Zn, Cd, In or tetravalent Sn in r²SCAN is often half the real one."], "values": {"bulk_modulus_GPa": 159, "shear_modulus_GPa": 103, "young_modulus_GPa": 253, "poisson_ratio": 0.23, "elastically_stable": true, "elastic_constants_GPa": {"C11": 293, "C12": 91.6, "C44": 104}, "density_g_per_cm3": 7.16, "hydrostatic_bulk_modulus_GPa": 159, "bulk_modulus_bounds_GPa": [159, 159], "shear_modulus_bounds_GPa": [103, 103], "universal_anisotropy_index": 0.0, "bulk_over_shear_modulus": 1.54, "young_moduli_along_x_y_z_GPa": [249, 249, 249], "linear_compressibilities_along_x_y_z_per_TPa": [2.1, 2.1, 2.1], "longitudinal_sound_speed_km_per_s": 6.42, "transverse_sound_speed_km_per_s": 3.79, "mean_sound_speed_km_per_s": 4.2, "debye_temperature_K": 517, "minimum_lattice_thermal_conductivity_W_per_m_K": 1.3}, "measured": ["The measured bulk modulus is 176 GPa, at room temperature, by x-ray diffraction under pressure, on a powder (Phelan et al., Journal of Solid State Chemistry, 2018).", "The measured isotropic Young's modulus is 244 GPa, at 95% of the theoretical density, on a polycrystal (Maekawa et al., Journal of Alloys and Compounds, 2005).", "The measured longitudinal speed of sound is 6.37 km/s, at 95% of full density, at room temperature, by ultrasonic pulse-echo, on a polycrystal (Maekawa, thesis, 2008).", "The measured transverse speed of sound is 3.81 km/s, at 95% of the theoretical density, at room temperature, by ultrasonic pulse-echo, on a sintered polycrystal (Maekawa, thesis, 2008).", "The measured Debye temperature is 522 K, at 95% of full density, from the speeds of sound, on a polycrystal (Maekawa, thesis, 2008).", "A bulk modulus that is fitted to volumes under pressure depends on how fast the fit lets it rise with pressure, and can be off by several per cent. At room temperature it also tends to lie below its value at 0 K.", "Crystals usually soften as they warm, so a modulus that is measured at room temperature tends to lie below the true one at 0 K.", "Measured: Debye temperature 522 K (cubic, ceramic, from elastic constants, about 95% dense, ultrasonic pulse-echo).", "Measured: Debye temperature 497 K (single crystal, calorimetric, flux-grown, undoped).", "Measured: Poisson's ratio 0.22 (cubic, ceramic, 298 K, about 95% dense, derived from measured E and G).", "Measured: Poisson's ratio 0.221 (polycrystal, 95% dense, ultrasonic pulse-echo).", "Measured: Young's modulus 244 GPa (cubic, ceramic).", "Measured: Young's modulus 244 GPa (ceramic, 298 K, 95% dense).", "Measured: bulk modulus 146 GPa (cubic, ceramic).", "Measured: bulk modulus 145.8 GPa (polycrystal, 95% dense, ultrasonic pulse-echo).", "Measured: density 7.24 g/cm³.", "Measured: density 7.23 g/cm³ (calculated from lattice parameter).", "Measured: longitudinal speed of sound 6373 m/s (ceramic, 95% dense, ultrasonic pulse-echo).", "Measured: longitudinal speed of sound 6373 m/s (cubic, ceramic, about 95% dense, ultrasonic pulse-echo).", "Measured: shear modulus 99.9 GPa (cubic, ceramic).", "Measured: shear modulus 99.9 GPa (ceramic, 298 K, 95% dense).", "Measured: transverse speed of sound 3.814 km/s (polycrystal, 95% dense, ultrasonic pulse-echo).", "Measured: transverse speed of sound 3.82 km/s (polycrystal, 95% dense, 295 K, ultrasonic pulse-echo).", "Measured: transverse speed of sound 3814 m/s (ceramic, 95% dense, ultrasonic pulse-echo)."], "structure": {"cell": {"a": 4.131}, "sites": [["Ba", "1a", 0, 0, 0], ["Sn", "1b", 0.5, 0.5, 0.5], ["O", "3c", 0, 0.5, 0.5]], "relaxed_in": "r²SCAN", "starting_structure": "a calculated one from the Open Quantum Materials Database"}, "ground_state": {"method": "r²SCAN", "program": "dft", "energy_above_hull_meV_per_atom": 0, "magnetic_order": "none"}, "notes_on_the_results": {"notes": ["The remaining notes are on the crystal's structure and ground state.", "The crystal's relaxation began in space group Pnma with 20 atoms in the primitive cell, and ended within 0.03 Å of the higher symmetry of space group Pm-3m."]}, "run_times": {"this_property": ["r²SCAN relaxation in a fixed cell for the elastic constants, 2 runs (5 atoms, 256 k-points, 1 step): 7 to 8 s each on 4 vCPUs (AMD EPYC)."]}}